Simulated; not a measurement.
{"formula": "Co4Ga3Ge", "space_group": "P4/mmm", "property": "surface energy and work function", "of": {"face": "(0 0 1)", "termination": "half a plane of Ge, with Co at 1.37 Å beneath it as cut"}, "method": {"name": "r²SCAN on a slab", "program": "dft", "known_error": "In our r²SCAN tests on four faces of Fe and Ni, work functions were 0.25 to 1.0 eV too low, and Fe's mean surface energy matched measurement; other magnets' are untested."}, "notes": ["The surface stress is rough: in our test on one face of a metal, it went from 0.8 to 1.9 N/m with the mesh and the thickness.", "The moments are sizes, for each element's outermost atoms, however deep those lie. Each is within a sphere whose radius is about 0.4 of its atom's shortest bond, so a change in that bond at the face changes the value by that alone.", "The cut leaves half of one plane on each side, and a face that ends in a whole plane can have very different values.", "The cut breaks 48.5 Co–Ge (2.45 to 2.47 Å), 12.1 Co–Co (2.78 Å) and 12.1 Ga–Ge (2.87 to 2.88 Å) bonds per nm², for the two new faces together.", "The slab is bare and stoichiometric. A learned potential (PET-OMat) chose its cut and starting positions, from which r²SCAN relaxed it. A reconstruction may have been missed, and no other thickness was tried.", "The remaining notes are on the crystal's structure and ground state.", "r²SCAN puts the magnetic metals Cr, Fe and Co too low in energy beside many of their compounds, so one that has been made can seem unstable, most of all where that element is among its competing phases.", "r²SCAN can give a metal moments that are too large, or that the real one lacks, and can choose the wrong order."], "caution": "Some of these results are doubtful; see the notes after them.", "structure": {"cell": {"a": 2.87, "c": 11.392}, "sites": [["Co", "2g", 0, 0, 0.1241], ["Co", "2g", 0, 0, 0.3782], ["Ga", "1c", 0.5, 0.5, 0], ["Ga", "2h", 0.5, 0.5, 0.2476], ["Ge", "1d", 0.5, 0.5, 0.5]], "relaxed_in": "r²SCAN", "starting_structure": "a calculated one from the Alexandria database", "slab": {"atoms": 16, "thickness_A": 11.4, "surface_cell": {"a": 4.06, "b": 4.06, "gamma": 90.0}}}, "values": {"surface_energy_J_per_m2": 1.44, "work_function_eV": 4.58, "tensile_surface_stress_averaged_over_directions_N_per_m": 2.6, "outer_atoms_move_out_from_slab_middle_A": {"Ge": -0.29}, "moment_within_spheres_of_topmost_atoms_μB": {"Co": 0.37}, "their_moment_within_spheres_in_the_crystal_μB": {"Co": 0.85}}, "ground_state": {"method": "r²SCAN", "program": "dft", "energy_above_hull_meV_per_atom": 52, "magnetic_order": "ferrimagnetic", "kind_of_order_is_decided_in_this_method": false}, "notes_on_the_results": {"notes": ["The slab was started in the crystal's magnetic order, and no other was tried, but the spins of some Co atoms near a face turned over.", "The remaining notes are on the crystal's structure and ground state.", "The magnetic order is undecided, since the lowest states are too close to rank with confidence.", "In its magnetic order, a distortion shifts atoms by up to 0.01 Å, which is averaged out in the structure that is given."]}, "run_times": {"this_property": ["The learned potential PET-OMat, first guess at the structure, which DFT may not use (8 atoms): 9 s on 4 vCPUs (AMD EPYC).", "The learned potential PET-OMat, screening and relaxations of candidate slabs, 3 runs (at most 96 atoms): from 28 s (1 face) to 3.3 min (15 faces) on 16 vCPUs (AMD EPYC), summing to 4.4 min.", "r²SCAN relaxation in a fixed cell, 4 runs (spin-polarised, cell with vacuum): from 33 s (16 atoms, 81 k-points, 4 steps) to 4.0 min (48 atoms, 36 k-points, 6 steps) on 16 vCPUs (AMD EPYC), summing to 8.3 min.", "r²SCAN single point, 6 runs (spin-polarised): from 34 s (16 atoms, 196 k-points, cell with vacuum) to 4.9 min (48 atoms, 70 k-points, cell with vacuum) on 16 vCPUs (AMD EPYC), summing to 10 min.", "Together these used 6.2 vCPU-hours.", "These runs were for 3 cuts of its faces together."]}}